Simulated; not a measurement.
{"formula": "BaSiH6", "space_group": "R-3m", "property": "band gap", "method": {"name": "HSE06, without phonons or spin–orbit coupling, but for the values that name the coupling", "program": "dft", "known_error": "In our tests on 150 semiconductors to which it gave 1 to 4 eV, HSE06 missed the measured gap by 0.3 eV on average, and was up to about 1 eV too narrow in ionic ones."}, "notes": ["HSE06's band edges were sought on its k-mesh, at points where the ground state's bands lie at or near their edges, and where its own levels pointed to a narrower gap. So a place that symmetry doesn't fix is usually taken from those bands, and is only rough.", "Coordinates of k are in the reciprocal axes of the conventional cell."], "caution": "The crystal's structure or ground state is in some doubt; see the notes after the results.", "structure": {"cell": {"a": 6.861, "c": 6.567}, "sites": [["Ba", "3a", 0, 0, 0], ["Si", "3b", 0, 0, 0.5], ["H", "18h", 0.1074, 0.8926, 0.6451]], "relaxed_in": "r²SCAN", "starting_structure": "a calculated one from the Alexandria database"}, "values": {"band_gap_eV": 3.02, "gap_type": "indirect", "valence_top_at": "zone-boundary point k = (0.5, 0, 0.5)", "conduction_bottom_at": "Γ", "least_direct_gap_eV": 4.1, "least_direct_gap_at": "near k = (0, 0, 0.28)", "band_gap_with_spin_orbit_eV": 3.03}, "ground_state": {"method": "r²SCAN", "program": "dft", "energy_above_hull_meV_per_atom": 18, "band_gap_eV": 2.51, "magnetic_order": "none"}, "notes_on_the_results": {"notes": ["The gap with spin–orbit coupling is HSE06's, plus the 0.01 eV that the coupling adds to the gap in r²SCAN on this structure.", "The remaining notes are on the crystal's structure and ground state.", "The crystal lies 18 meV per atom above another structure of this formula, one from our own calculations in space group C2/c."]}, "run_times": {"this_property": ["HSE06 single point with band energies (8 atoms, 5×5×5 k-mesh, bands at 4 k-points): 10 s on 16 vCPUs (Intel Xeon).", "r²SCAN+SOC single point with band energies (8 atoms, 5×5×5 k-mesh, with a search for the band edges over many further k-points): 3 s on 16 vCPUs (AMD EPYC).", "Together these used 3.5 vCPU-minutes.", "Of these, the runs added for a study of the band edges with spin–orbit coupling (methods run: r²SCAN+SOC) used 48 vCPU-seconds.", "A calculation may also rest on runs that weren't added for it."]}}